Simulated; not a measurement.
{"formula": "La2AuZn5", "space_group": "Cmcm", "property": "Mössbauer parameters", "of": {"nucleus": "197Au"}, "method": {"name": "r²SCAN", "program": "dft", "known_error": "Those of linear gold(I) were 11 to 38% too small, and those of square-planar gold(III) up to 1.9 mm/s off, most of all where the measured one is near zero."}, "notes": ["Spin–orbit coupling is left out, which can move the gradients at and beside Au. In our tests it moved some heavy elements' by next to nothing, and Bi's in Bi₂Se₃ by over half.", "The line was fitted to shifts from −1.47 to +2.45 mm/s, so one outside that range may be further off."], "structure": {"cell": {"a": 4.384, "b": 16.662, "c": 9.088}, "sites": [["La", "4a", 0, 0, 0], ["La", "4c", 0, 0.2005, 0.25], ["Au", "4c", 0, 0.5547, 0.25], ["Zn", "4c", 0, 0.3977, 0.25], ["Zn", "8f", 0, 0.1841, 0.611], ["Zn", "8f", 0, 0.3447, 0.5157]], "relaxed_in": "r²SCAN", "starting_structure": "a calculated one from the Alexandria database"}, "values": {"sites": {"Au": {"isomer_shift_mm_per_s": null, "quadrupole_splitting_mm_per_s": 3.97, "Vzz_1e21_V_per_m2": 36.4, "asymmetry": 0.42, "Vzz_axis": "along a"}}}, "ground_state": {"method": "r²SCAN", "program": "dft", "energy_above_hull_meV_per_atom": 15, "magnetic_order": "none"}, "notes_on_the_results": {"notes": ["The parameters are for atoms at rest. Velocities are for the γ ray of 77.3 keV. The splitting has the sign of eQVzz, for the ground level's tabulated quadrupole moment Q of +547 mb (Stone, IAEA, INDC(NDS)-0833, 2021).", "At Au the isomer shift comes out as +5.60 mm/s.", "By Löwdin's projections in the DFT code, Au's d orbitals hold 9.64 electrons, and dxy + dx²−y² − (dxz + dyz)/2 − dz² is +0.01, with z along the axis of Vzz. These counts move charge from anions to cations, so they compare only between sites with like neighbours, and to about 0.03 electron. A positive imbalance makes Vzz more positive, but uneven p orbitals, which aren't counted, often outweigh it.", "The isomer shift is against a source in Pt, from the density at the nucleus by a straight line that is fitted to the measured shifts of 12 sites. It misses those by nearly a fifth of their range, so the shift isn't given as a value."]}, "run_times": {"this_property": ["r²SCAN single point with electric field gradients (16 atoms, 600 k-points): 2.6 min on 4 vCPUs (Intel Xeon).", "r²SCAN single point with electric field gradients on a coarser k-mesh as a check (16 atoms, 270 k-points): 86 s on 4 vCPUs (Intel Xeon).", "r²SCAN single point (16 atoms, 270 k-points): 27 s on 16 vCPUs (AMD EPYC).", "Together these used 23 vCPU-minutes."]}}